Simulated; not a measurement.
{"material": "amorphous Ta₄₄Hf₃₂Y₂₄ oxide", "nominal_atomic_percent": {"Hf": 10.32, "O": 67.74, "Ta": 14.19, "Y": 7.74}, "how_its_cells_were_made": "The learned potential PET-MAD-S 1.6 cooled 6 melts of about 100 atoms (starting temperature 4300 to 4500 K) at 95 to 99 K/ps, with its pressure corrected to DFT's, to 45% of their starting temperature, and then to 300 K in a few ps. VASP, in r²SCAN+rVV10 without spin, then relaxed each glass's atoms and volume at 0 K. Springs kept the hot anions from pairing. So fast a quench leaves more disorder than a real glass has, and the composition may really crystallise or unmix.", "cell": "Number 3 of 6. One cell's values scatter about the glass's.", "atoms_in_the_cell": {"Hf": 11, "O": 70, "Ta": 15, "Y": 7}, "structure": {"method": "A learned potential's quench, last relaxed in r²SCAN+rVV10 by our DFT code.", "cubic_cell_side_angstrom": 10.981, "positions_angstrom": {"Hf": [[1.43, 0.19, 5.56], [10.18, 2.33, 6.45], [2.63, 10.12, 2.78], [0.09, 8.13, 2.53], [9.39, 10.04, 7.64], [8.58, 1.84, 9.16], [3.24, 8.28, 10.82], [7.77, 5.35, 10.24], [7.78, 4.88, 6.41], [10.59, 4.44, 8.88], [9.47, 10.4, 4.05]], "O": [[4.24, 7.94, 6.36], [5.57, 0.8, 6.66], [0.6, 4.24, 5.28], [9.63, 0.54, 10.36], [10.55, 0.9, 4.92], [0.1, 6.91, 6.31], [4.55, 6.15, 4.15], [7.14, 5.49, 8.25], [7.33, 10.24, 8.56], [3.4, 9.79, 9.15], [7.45, 7.22, 10.98], [8.39, 3.02, 5.44], [4.22, 4.66, 9.14], [2.44, 6.36, 0.31], [4.28, 9.06, 3.59], [8.91, 5.83, 4.88], [4.3, 4.28, 2.3], [6.97, 4.55, 3.51], [10.87, 2.44, 1.13], [5.73, 4.16, 6.15], [2.44, 9.95, 6.86], [9.09, 8.72, 9.34], [6.13, 7.99, 8.44], [9.5, 6.16, 9.4], [9.67, 4.45, 7.07], [6.16, 4.32, 10.94], [7.25, 2.94, 7.89], [4.8, 2.07, 9.07], [0.28, 0.09, 7.45], [9.28, 8.45, 3.35], [1.31, 0.57, 10.1], [8.91, 3.67, 9.93], [1.28, 6.98, 3.97], [2.97, 5.6, 6.55], [6.89, 1.42, 10.22], [5.84, 10.79, 2.46], [0.25, 8.81, 8.16], [1.61, 4.09, 8.26], [6.52, 7.96, 3.05], [10.39, 6.1, 2.76], [0.93, 6.37, 8.9], [0.91, 9.77, 4.02], [1.83, 0.72, 1.78], [8.86, 0.98, 7.29], [10.49, 2.47, 8.43], [3.67, 2.76, 6.92], [9.24, 9.53, 5.82], [8.84, 5.16, 1.07], [7.97, 0.75, 3.99], [7.07, 9.98, 0.57], [0.44, 4.67, 10.79], [3.08, 0.5, 4.32], [4.44, 7.39, 1.43], [5.83, 2.41, 4.0], [10.48, 7.67, 0.65], [1.31, 8.9, 10.25], [4.78, 1.88, 0.97], [1.3, 2.11, 6.24], [9.53, 3.48, 3.03], [2.92, 3.67, 0.04], [3.85, 9.94, 1.12], [7.68, 2.06, 1.75], [1.99, 8.41, 1.84], [5.28, 8.74, 10.61], [6.17, 9.49, 5.55], [6.59, 6.64, 5.78], [10.4, 10.42, 1.94], [3.33, 7.01, 9.01], [1.35, 4.48, 2.36], [3.23, 3.62, 4.52]], "Ta": [[10.57, 4.37, 1.54], [2.3, 3.83, 6.32], [7.89, 2.72, 3.62], [4.72, 3.25, 10.53], [5.5, 8.97, 1.65], [2.44, 5.29, 9.74], [6.49, 0.93, 0.97], [7.11, 8.78, 9.86], [10.83, 5.89, 4.84], [1.56, 10.24, 8.78], [10.65, 7.66, 9.79], [5.51, 2.5, 7.35], [5.03, 4.26, 4.01], [5.5, 7.86, 4.85], [0.07, 0.67, 0.64]], "Y": [[2.89, 6.26, 2.55], [2.02, 7.55, 7.02], [2.63, 2.75, 2.21], [5.07, 6.19, 7.64], [5.11, 9.75, 7.59], [5.42, 0.28, 4.49], [8.16, 6.44, 2.81]]}}, "density": {"method": "The volume that VASP's r²SCAN+rVV10 gave after the learned potential's quench.", "known_error": "It was 4% from the measured density (root mean square) in 45 oxide glasses and dense films.", "g_per_cm3": 8.05}, "thermal_conductivity": {"method": "Calculated by the harmonic theory of Allen and Feldman, in r²SCAN+rVV10 without spin, by our plane-wave PAW DFT code. That relaxed the cell's atoms again at its volume, to 0.003 eV/Å, and found its force constants by perturbation theory, at 500 eV and Γ. They were interpolated to 4×4×4 wavevectors, with the long-ranged forces of the Born charges. A mode's diffusivity sums its couplings to the others by the heat flux, and we gave that sum's delta function a Gaussian's standard deviation of 1.1 meV, which is four spacings of the lower half of the modes. The modes have Bose–Einstein statistics, and the structure is frozen at every temperature. Anharmonicity, the long free paths of sound waves, any electrons' heat and a film's interfaces are left out.", "known_error": "It usually reads low, and it failed its check on films. For about 55 bulk oxide glasses at room temperature, it gave a median 0.8 of the measured value, and 0.65 to 1.1 for eight in ten. About a quarter of those were measured as diffusivities, which we multiplied by our own heat capacities. For 19 oxide and nitride films the median was 0.8 too, but that range was 0.5 to 1.6, and it predicted the changes between one laboratory's films no better than assuming none. In–Zn and In–Ga–Zn oxides read 0.45 to 0.75, and no oxide of Hf or Zr could be checked. Other temperatures are nearly unchecked, and the cold values can be much lower still, as Si₃N₄'s was at 100 K.", "cautions": ["Some of these results are doubtful; see the notes after them."], "at_300_k_w_per_m_k": 0.799, "along_x_y_and_z_at_300_k_w_per_m_k": [0.795, 0.799, 0.803], "by_temperature_w_per_m_k": {"100 K": 0.407, "150 K": 0.553, "200 K": 0.662, "250 K": 0.742, "300 K": 0.799, "400 K": 0.872, "500 K": 0.913, "600 K": 0.937}, "notes_on_the_results": {"cautions": ["In this cell, some interpolated modes away from Γ are imaginary, and are left out."]}}, "dielectric_response": {"method": "Perturbation theory in r²SCAN+rVV10 by our DFT code, on a shifted 2×2×2 mesh, with the ions' part from the harmonic modes at Γ. One soft mode can dominate that part in a cell.", "known_error": "These weren't themselves checked against measurements. In 356 oxide cells both constants were a median 2% above those of a method in VASP, whose static constant erred by about 25% against measured oxides. That one was 1.6 to 1.8 times too high for five of nine films with much La or Zr, and only 0.4 to 0.6 of the four highest measured constants, those of Nb₂O₅, SrTa₂O₆, LaLuO₃ and a bismuth borate.", "electronic_dielectric_constant": 4.38, "static_dielectric_constant": 26.0, "mean_born_charges_e": {"Hf": 5.12, "O": -2.49, "Ta": 5.96, "Y": 4.06}}, "run_times": ["r²SCAN+rVV10 relaxation, perturbation theory with a field and Allen–Feldman sums in our DFT code (103 atoms): 677 s on 16 vCPUs (AMD EPYC)."]}